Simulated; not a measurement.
{"formula": "SnPO3F", "space_group": "P2_1/c", "property": "phonon spectrum", "method": {"name": "harmonic phonons by finite displacements in r²SCAN+rVV10", "program": "The DFT code for the forces and phonopy 4.13 for the interpolation, with our own scripts for the force constants and sums", "known_error": "In our tests of r²SCAN on insulators without moments, the highest optical frequency at Γ, without any longitudinal shift, was typically 1.3% from the measured one (91 crystals) and the entropy at 298 K 1.2% (62), with nine in ten within about 6 and 4%, but one soft polar mode was 30% too low."}, "notes": ["The force constants are from frozen waves at 12 distinct wavevectors, on a superlattice that is at least 12 Å across.", "The LO–TO splitting is from Born charges and ε∞ found by perturbation theory with r²SCAN.", "The optical frequencies at Γ are without the shift of the longitudinal modes.", "The sums over the modes are given whether or not the crystal survives to each temperature, and leave out anharmonicity and thermal expansion.", "An instability between the calculated wavevectors could be missed, as could a weak one to a uniform strain.", "The Debye temperature is that of a Debye spectrum with the same mean frequency, and can lie far from the usual one, which rests on the sound waves.", "Wavevectors q are in the reciprocal axes of the conventional cell.", "The values leave out spin–orbit coupling.", "The remaining notes are on the crystal's structure and ground state.", "The gap in r²SCAN+rVV10 is typically 20 to 30% too narrow, by our tests."], "caution": "Some of these results are doubtful; see the notes after them.", "values": {"has_imaginary_modes": false, "highest_frequency_cm-1": 1211, "optical_frequencies_at_gamma_cm-1": [44, 53, 56, 57, 69, 72, 86, 86, 94, 121, 130, 130, 132, 140, 141, 143, 154, 171, 171, 173, 186, 188, 197, 197, 204, 206, 225, 226, 228, 231, 236, 246, 247, 391, 392, 404, 405, 412, 413, 438, 457, 492, 494, 508, 514, 531, 533, 535, 552, 555, 574, 574, 579, 825, 840, 846, 847, 1007, 1010, 1010, 1011, 1068, 1075, 1078, 1078, 1110, 1112, 1133, 1188], "highest_longitudinal_frequency_at_gamma_cm-1": 1211, "frequencies_at_zone_boundary_cm-1": {"q = (0, 1/2, 0)": [30, 30, 31, 31, 40, 40, 66, 66, 81, 81, 90, 90, 126, 126, 133, 133, 140, 140, 153, 153, 169, 169, 185, 185, 198, 198, 201, 201, 222, 222, 229, 229, 237, 237, 247, 247, 391, 391, 404, 404, 413, 413, 447, 447, 493, 493, 512, 512, 532, 532, 549, 549, 572, 572, 577, 577, 840, 840, 846, 846, 1010, 1010, 1010, 1010, 1076, 1076, 1080, 1080, 1111, 1111, 1187, 1187], "q = (0, 1/2, 1/2)": [39, 39, 53, 53, 62, 62, 75, 75, 87, 87, 87, 87, 126, 126, 126, 126, 142, 142, 154, 154, 162, 162, 179, 179, 200, 200, 203, 203, 212, 212, 223, 223, 259, 259, 264, 264, 396, 396, 397, 397, 420, 420, 431, 431, 505, 505, 506, 506, 530, 530, 538, 538, 567, 567, 580, 580, 828, 828, 850, 850, 1013, 1013, 1032, 1032, 1071, 1071, 1076, 1076, 1143, 1143, 1165, 1165], "q = (0, 0, 1/2)": [43, 43, 53, 53, 58, 58, 75, 75, 82, 82, 92, 92, 125, 125, 126, 126, 143, 143, 154, 154, 172, 172, 174, 174, 199, 199, 203, 203, 207, 207, 224, 224, 258, 258, 265, 265, 396, 396, 397, 397, 416, 416, 437, 437, 505, 505, 507, 507, 528, 528, 542, 542, 566, 566, 580, 580, 828, 828, 851, 851, 1013, 1013, 1032, 1032, 1070, 1070, 1076, 1076, 1141, 1141, 1165, 1165], "q = (1/2, 0, 1/2)": [46, 46, 54, 54, 64, 64, 72, 72, 84, 84, 91, 91, 107, 107, 118, 118, 152, 152, 170, 170, 177, 177, 185, 185, 198, 198, 207, 207, 218, 218, 222, 222, 242, 242, 251, 251, 374, 374, 379, 379, 411, 411, 421, 421, 513, 513, 519, 519, 539, 539, 543, 543, 563, 563, 579, 579, 826, 826, 845, 845, 1000, 1000, 1010, 1010, 1092, 1092, 1099, 1099, 1135, 1135, 1151, 1151], "q = (1/2, 1/2, 1/2)": [48, 48, 51, 51, 66, 66, 72, 72, 86, 86, 88, 88, 108, 108, 117, 117, 158, 158, 164, 164, 178, 178, 185, 185, 202, 202, 204, 204, 217, 217, 221, 221, 240, 240, 253, 253, 374, 374, 379, 379, 414, 414, 418, 418, 514, 514, 518, 518, 537, 537, 544, 544, 564, 564, 578, 578, 826, 826, 845, 845, 1000, 1000, 1010, 1010, 1093, 1093, 1097, 1097, 1136, 1136, 1150, 1150], "q = (1/2, 0, 0)": [55, 56, 58, 64, 65, 70, 72, 76, 77, 90, 91, 91, 104, 107, 113, 114, 162, 163, 168, 168, 176, 182, 183, 190, 199, 203, 204, 206, 211, 212, 220, 232, 245, 251, 274, 275, 364, 366, 383, 391, 408, 411, 415, 418, 498, 505, 520, 527, 534, 538, 541, 541, 566, 567, 576, 585, 826, 832, 839, 843, 1004, 1008, 1010, 1010, 1091, 1094, 1097, 1100, 1119, 1134, 1158, 1199], "q = (1/2, 1/2, 0)": [55, 55, 62, 62, 64, 64, 77, 77, 86, 86, 89, 89, 105, 105, 114, 114, 159, 159, 174, 174, 176, 176, 187, 187, 198, 198, 207, 207, 211, 211, 229, 229, 248, 248, 275, 275, 365, 365, 386, 386, 413, 413, 413, 413, 500, 500, 524, 524, 537, 537, 540, 540, 566, 566, 581, 581, 829, 829, 841, 841, 1006, 1006, 1010, 1010, 1093, 1093, 1099, 1099, 1122, 1122, 1182, 1182]}, "dispersion_cm-1": {"(ζ, 0, 0)": {"ζ = 0": [0, 0, 0, 44, 53, 56, 57, 71, 72, 86, 86, 94, 122, 130, 130, 132, 141, 143, 154, 161, 171, 171, 173, 186, 188, 197, 197, 206, 208, 226, 228, 231, 236, 246, 247, 260, 391, 392, 405, 405, 412, 421, 438, 457, 494, 496, 508, 514, 531, 535, 537, 552, 555, 574, 576, 579, 825, 842, 846, 847, 1007, 1010, 1010, 1011, 1068, 1075, 1078, 1107, 1110, 1133, 1188, 1203], "ζ = 1/4": [39, 40, 42, 62, 66, 70, 73, 75, 75, 75, 85, 94, 115, 117, 119, 121, 156, 156, 157, 160, 168, 173, 181, 186, 193, 198, 199, 206, 210, 217, 232, 242, 244, 251, 256, 260, 378, 379, 392, 399, 411, 419, 421, 439, 496, 502, 515, 521, 534, 534, 538, 543, 563, 570, 579, 581, 826, 835, 842, 844, 1007, 1008, 1010, 1011, 1079, 1087, 1089, 1099, 1126, 1140, 1163, 1201], "ζ = 1/2": [55, 56, 58, 64, 65, 70, 72, 76, 77, 90, 91, 91, 104, 107, 113, 114, 162, 163, 168, 168, 176, 182, 183, 190, 199, 203, 204, 206, 211, 212, 220, 232, 245, 251, 274, 275, 364, 366, 383, 391, 408, 411, 415, 418, 498, 505, 520, 527, 534, 538, 541, 541, 566, 567, 576, 585, 826, 832, 839, 843, 1004, 1008, 1010, 1010, 1091, 1094, 1097, 1100, 1119, 1134, 1158, 1199]}, "(0, ζ, 0)": {"ζ = 0": [0, 0, 0, 44, 53, 57, 63, 69, 72, 86, 86, 94, 121, 130, 132, 133, 140, 141, 146, 154, 171, 171, 182, 186, 197, 197, 201, 204, 223, 225, 226, 231, 236, 238, 246, 247, 391, 392, 404, 405, 412, 413, 438, 458, 492, 494, 511, 514, 531, 533, 546, 552, 572, 574, 574, 579, 840, 840, 846, 847, 1010, 1010, 1010, 1011, 1075, 1078, 1078, 1081, 1110, 1112, 1187, 1188], "ζ = 1/4*": [15, 17, 21, 41, 45, 53, 64, 69, 75, 84, 87, 93, 123, 129, 133, 133, 140, 140, 149, 154, 170, 170, 183, 186, 197, 198, 201, 204, 222, 224, 228, 231, 236, 238, 246, 247, 391, 391, 404, 405, 413, 413, 440, 454, 492, 494, 511, 514, 532, 533, 547, 551, 572, 573, 575, 578, 840, 840, 846, 846, 1010, 1010, 1010, 1011, 1075, 1077, 1079, 1081, 1110, 1111, 1187, 1187], "ζ = 1/2": [30, 30, 31, 31, 40, 40, 66, 66, 81, 81, 90, 90, 126, 126, 133, 133, 140, 140, 153, 153, 169, 169, 185, 185, 198, 198, 201, 201, 222, 222, 229, 229, 237, 237, 247, 247, 391, 391, 404, 404, 413, 413, 447, 447, 493, 493, 512, 512, 532, 532, 549, 549, 572, 572, 577, 577, 840, 840, 846, 846, 1010, 1010, 1010, 1010, 1076, 1076, 1080, 1080, 1111, 1111, 1187, 1187]}, "(0, 0, ζ)": {"ζ = 0": [0, 0, 0, 44, 53, 56, 57, 72, 75, 86, 86, 94, 121, 130, 130, 132, 141, 141, 143, 171, 171, 173, 174, 186, 188, 197, 197, 206, 209, 225, 226, 228, 231, 236, 247, 267, 391, 392, 404, 405, 412, 420, 438, 457, 494, 506, 508, 514, 531, 535, 546, 552, 555, 574, 578, 579, 825, 846, 847, 852, 1007, 1010, 1010, 1033, 1068, 1075, 1078, 1080, 1110, 1133, 1165, 1188], "ζ = 1/4*": [29, 33, 33, 47, 59, 60, 63, 68, 76, 83, 86, 100, 123, 127, 127, 131, 140, 144, 144, 164, 171, 172, 176, 183, 191, 196, 200, 205, 206, 218, 221, 228, 243, 254, 256, 266, 392, 394, 401, 402, 410, 425, 430, 451, 497, 507, 507, 512, 529, 533, 544, 545, 560, 573, 577, 581, 825, 836, 847, 854, 1009, 1011, 1021, 1035, 1069, 1074, 1076, 1077, 1129, 1136, 1163, 1178], "ζ = 1/2": [43, 43, 53, 53, 58, 58, 75, 75, 82, 82, 92, 92, 125, 125, 126, 126, 143, 143, 154, 154, 172, 172, 174, 174, 199, 199, 203, 203, 207, 207, 224, 224, 258, 258, 265, 265, 396, 396, 397, 397, 416, 416, 437, 437, 505, 505, 507, 507, 528, 528, 542, 542, 566, 566, 580, 580, 828, 828, 851, 851, 1013, 1013, 1032, 1032, 1070, 1070, 1076, 1076, 1141, 1141, 1165, 1165]}}, "density_of_states": {"bin_width_cm-1": 100, "percent_of_modes": [17, 19, 14, 5, 7, 16, 0, 0, 6, 0, 11, 6, 0]}, "mean_frequency_cm-1": 436, "mean_frequency_by_element_cm-1": {"Sn": 119, "P": 639, "O": 499, "F": 359}, "debye_temperature_of_the_mean_frequency_K": 836, "widest_gap_cm-1": 239, "branch_groups": [{"branches": 36, "range_cm-1": [0, 275], "kinetic_energy_percent": {"O": 37, "Sn": 33, "F": 20, "P": 10}}, {"branches": 8, "range_cm-1": [364, 458], "kinetic_energy_percent": {"O": 81, "F": 15}}, {"branches": 12, "range_cm-1": [492, 585], "kinetic_energy_percent": {"O": 64, "P": 22, "F": 12}}, {"branches": 4, "range_cm-1": [824, 856], "kinetic_energy_percent": {"F": 57, "P": 35}}, {"branches": 4, "range_cm-1": [1000, 1038], "kinetic_energy_percent": {"O": 85, "P": 15}}, {"branches": 8, "range_cm-1": [1068, 1211], "kinetic_energy_percent": {"O": 58, "P": 42}}], "zero_point_energy_meV_per_atom": 81.0, "vibrational_free_energy_meV_per_atom": {"50 K": 81, "100 K": 78, "200 K": 66, "298 K": 47, "600 K": -44, "1000 K": -217}, "vibrational_entropy_J_per_K_mol_atoms": {"50 K": 2.7, "100 K": 7.3, "200 K": 15.3, "298 K": 21.6, "600 K": 35.4, "1000 K": 47.2}, "isochoric_heat_capacity_J_per_K_mol_atoms": {"50 K": 4.5, "100 K": 8.9, "200 K": 14.2, "298 K": 17.4, "600 K": 21.9, "1000 K": 23.7}, "isochoric_specific_heat_at_298_K_J_per_g_K": 0.481, "mean_on_site_force_constant_N_per_m": {"Sn": 158, "P": 1025, "O": 347, "F": 226}, "rms_displacement_along_one_axis_at_298_K_Å": null, "rms_displacement_along_one_axis_at_0_K_Å": null, "rms_displacement_by_axis_at_298_K_Å": null}, "structure": {"cell": {"a": 4.623, "b": 12.443, "c": 6.099, "beta": 98.1}, "sites": [["Sn", "4e", 0.0289, 0.1249, 0.2655], ["P", "4e", 0.4029, 0.6483, 0.8419], ["O", "4e", 0.2132, 0.7302, 0.7071], ["O", "4e", 0.2401, 0.5752, 0.9829], ["O", "4e", 0.3138, 0.1948, 0.5387], ["F", "4e", 0.4998, 0.5718, 0.6614]], "relaxed_in": "r²SCAN+rVV10", "starting_structure": "a calculated one from the Materials Project"}, "ground_state": {"method": "r²SCAN+rVV10", "program": "dft", "energy_above_hull_meV_per_atom": 0, "magnetic_order": "none"}, "notes_on_the_results": {"notes": ["No mode is imaginary at the wavevectors that were calculated. Between them the interpolation dips to 13i cm⁻¹ in a few modes, which is probably its own error.", "The zone's boundary is listed only where a wave doubles the cell. The softest mode there has 59% of its kinetic energy on Sn, 20% on O and 13% on P, and moves the atoms mostly along a.", "The displacements are unsettled and may be far off, and the sums at 50 to 200 K are less sure than the rest, since they rest on the longest waves, which the interpolation makes too soft.", "The dispersion's lines are in the reciprocal axes of the conventional cell, and run from Γ up to the wave that doubles the primitive cell. A point with * is interpolated, which is least sure for the lowest branches, and can make a real mode imaginary. At ζ = 0 the longitudinal modes have their shift for that direction. Here the interpolation may well make the lowest modes too soft."]}, "run_times": {"this_property": ["r²SCAN+rVV10 single point, 237 runs: from 9 s (24 atoms, 48 k-points) to 68 s (96 atoms, 12 k-points) on 16 vCPUs (AMD EPYC), summing to 1.8 h.", "r²SCAN DFPT permittivity and Born charges with their ground state (24 atoms, 24 k-points, further k-points of its own for the field's response): 15 s on 16 vCPUs (AMD EPYC).", "phonopy, phonon spectrum and thermal properties from given force constants (24 atoms): 8 s on 4 vCPUs (AMD EPYC).", "phonopy, phonon density of states from given force constants (24 atoms): 4 s on 4 vCPUs (AMD EPYC).", "phonopy, phonon dispersion from given force constants (24 atoms): 2 s on 4 vCPUs (AMD EPYC).", "Together these used 29 vCPU-hours."]}}